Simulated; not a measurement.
{"formula": "Tl2WBr6", "space_group": "I4/m", "property": "a calculation that gave no result", "of": {"calculation": "magnetocrystalline anisotropy", "settings": {"functional": "r2SCAN", "self-consistent": false}}, "method": {"name": "magnetocrystalline anisotropy, for the crystal as relaxed in r²SCAN+U+rVV10 (U = 3 eV on W)", "program": "dft"}, "notes": ["The remaining notes are on the crystal's structure and ground state.", "The magnetic orders were compared without spin–orbit coupling, which is strong on W, and can change which is lowest.", "r²SCAN+U+rVV10 can choose the wrong magnetic order, or give one to a crystal that really has none."], "caution": "The crystal's structure or ground state is in some doubt; see the notes after the results.", "structure": {"cell": {"a": 7.025, "c": 11.092}, "sites": [["Tl", "4d", 0, 0.5, 0.25], ["W", "2a", 0, 0, 0], ["Br", "4e", 0, 0, 0.2341], ["Br", "8h", 0.1999, 0.2994, 0]], "relaxed_in": "r²SCAN+U+rVV10 (U = 3 eV on W)", "starting_structure": "a calculated one, made by putting other elements into a structure from the Materials Project or the Crystallography Open Database and relaxing it with the learned potential PET-OMat"}, "ground_state": {"method": "r²SCAN+U+rVV10", "program": "dft", "energy_above_hull_meV_per_atom": 0, "magnetic_order": "antiferromagnetic"}, "notes_on_the_results": {"notes": ["The anisotropy is not settled, since second variation couldn't be solved, and self-consistent runs alone aren't made for an order of so low a symmetry. The finest k-mesh has 30 points, with a smearing of 0.05 eV.", "The remaining notes are on the crystal's structure and ground state.", "The gap in r²SCAN+U+rVV10 may be too narrow, but a U on Mo or W can also open a gap in a crystal that is really a metal."]}, "run_times": {"this_calculation": ["r²SCAN single point with force-theorem magnetic anisotropy, stopped by an error (18 atoms, 18 k-points, spin-polarised): 60 s on 16 vCPUs (Intel Xeon).", "r²SCAN single point (18 atoms, 18 k-points, spin-polarised): 68 s on 4 vCPUs (Intel Xeon).", "r²SCAN single point (18 atoms, 30 k-points, spin-polarised): 34 s on 16 vCPUs (Intel Xeon).", "pymatgen, Ewald sums of magnetic dipoles: 1 s on 4 vCPUs (Intel Xeon).", "Together these used 30 vCPU-minutes."]}}